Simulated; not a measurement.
{"formula": "LiYbW2O8", "space_group": "P2/c", "property": "electric field gradients and quadrupole couplings", "method": {"name": "r²SCAN", "program": "dft", "known_error": "In our tests on 74 crystals, none a known magnet or with a U, 83 quadrupole couplings lay typically 10% from the measured ones, but small ones can be far off, and in four salts with nearly degenerate d orbitals Fe's Mössbauer splittings were mostly 1.6 to 3 times too large."}, "notes": ["The gradients are for atoms at rest. Vzz is the tensor's principal value of largest size. A coupling is the size of eQVzz/h, for the isotope's tabulated quadrupole moment Q (Stone, IAEA, INDC(NDS)-0833, 2021). A site's number counts its element's sites in the structure's order.", "Spin–orbit coupling is left out, which can move the gradients at and beside Yb and W. In our tests it moved some heavy elements' by next to nothing, and Bi's in Bi₂Se₃ by over half.", "We haven't compared a gradient at W with measurement, so the known error doesn't cover it.", "The remaining notes are on the crystal's structure and ground state.", "r²SCAN binds trivalent Yb too weakly, by about 0.6 eV for each Yb atom beyond its usual error, and divalent YbCl₂ by 0.4, in our tests against measurement. It also puts Yb's filled 4f levels too high, which narrows the gap of a compound of divalent Yb or closes it.", "Beside the open 4f shell of trivalent Ce, Eu or Yb, the gap in r²SCAN usually opens at the 4f levels, and was 4 to 8 times too narrow in our tests on five oxides.", "With spin–orbit coupling a gap in r²SCAN is usually too narrow, so it needn't be nearer the real one than the gap without.", "r²SCAN can choose the wrong magnetic order, or give one to a crystal that really has none."], "caution": "Some of these results are doubtful; see the notes after them.", "structure": {"cell": {"a": 4.964, "b": 5.864, "c": 10.837, "beta": 114.72}, "sites": [["Li", "2e", 0, 0.2309, 0.25], ["Yb", "2f", 0.5, 0.8161, 0.25], ["W", "4g", 0.2654, 0.32, 0.0159], ["O", "4g", 0.1552, 0.3935, 0.5976], ["O", "4g", 0.2266, 0.1261, 0.1336], ["O", "4g", 0.2822, 0.1356, 0.8877], ["O", "4g", 0.3466, 0.4071, 0.3881]], "relaxed_in": "r²SCAN", "starting_structure": "a calculated one from the Materials Project"}, "values": {"sites": {"Li": {"Vzz_1e21_V_per_m2": 0.096, "asymmetry": 0.79, "Vzz_axis": "along b", "isotope": "7Li", "quadrupole_coupling_size_MHz": 0.093, "highest_NQR_line_MHz": 0.051}, "Yb": {"Vzz_1e21_V_per_m2": null}, "W": {"Vzz_1e21_V_per_m2": 24.3, "asymmetry": 0.89}, "O1": {"Vzz_1e21_V_per_m2": -3.23, "asymmetry": 0.88, "isotope": "17O", "quadrupole_coupling_size_MHz": 2.0, "highest_NQR_line_MHz": 0.539}, "O2": {"Vzz_1e21_V_per_m2": -1.38, "asymmetry": 0.89, "isotope": "17O", "quadrupole_coupling_size_MHz": 0.852, "highest_NQR_line_MHz": 0.23}, "O3": {"Vzz_1e21_V_per_m2": -1.54, "asymmetry": 0.79, "isotope": "17O", "quadrupole_coupling_size_MHz": 0.952, "highest_NQR_line_MHz": 0.261}, "O4": {"Vzz_1e21_V_per_m2": -2.04, "asymmetry": 0.93, "isotope": "17O", "quadrupole_coupling_size_MHz": 1.26, "highest_NQR_line_MHz": 0.338}}}, "ground_state": {"method": "r²SCAN", "program": "dft", "energy_above_hull_meV_per_atom": 0, "magnetic_order": "antiferromagnetic", "kind_of_order_is_decided_in_this_method": false}, "notes_on_the_results": {"notes": ["In 10²¹ V/m², Vzz comes out as +10.3 (asymmetry 0.84) at Yb. That isn't given as a value, since the f shell may be partly filled, and this calculation can't be relied on for which of its orbitals are filled.", "The gradients are those of the magnetic state, whose order, uneven filling of the orbitals or slight distortion can give a site a gradient or an asymmetry that the structure's symmetry forbids. Where it makes a site's atoms differ, the largest is given. Vzz runs from +23.1 to +24.3 at W, from −3.23 to −3.07 at O1, from −1.38 to −1.25 at O2, from −1.54 to −1.47 at O3 and from −2.04 to +1.95 at O4. An NQR line leaves out the hyperfine field of that order, which would split it.", "Where the asymmetry is near 1, Vzz's sign and axis say little.", "The remaining notes are on the crystal's structure and ground state.", "The magnetic order is undecided, since the states that were compared may fill their orbitals differently.", "In its magnetic order, a distortion strains the crystal by up to 0.6% and shifts atoms by up to 0.03 Å, which is averaged out in the structure that is given.", "The ground state's band edges weren't searched for again with spin–orbit coupling, so its gap with that may be too wide."]}, "run_times": {"this_property": ["r²SCAN single point with electric field gradients (48 atoms, 64 k-points, spin-polarised): 2.9 min on 16 vCPUs (AMD EPYC)."]}}